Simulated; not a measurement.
{"formula": "CuBO2", "space_group": "I-42d", "property": "electric field gradients and quadrupole couplings", "method": {"name": "r²SCAN", "program": "dft", "known_error": "In our tests on 74 crystals, 83 quadrupole couplings of various elements lay typically 10% from the measured ones, and within 25% four times in five, though small ones can be far off."}, "notes": ["The gradients are for atoms at rest. Vzz is the tensor's principal value of largest size. A coupling is the size of eQVzz/h, for the isotope's tabulated quadrupole moment Q (Stone, IAEA, INDC(NDS)-0833, 2021).", "The remaining notes are on the crystal's structure and ground state.", "r²SCAN binds monovalent Cu in oxides too weakly against divalent Cu and the metal, by about 0.1 eV for each Cu atom in our test against measurement. So it makes Cu₂O unstable against CuO and Cu, though the real one is stable.", "r²SCAN puts Cu's and Ag's filled d levels too high, so such a compound's gap is typically 0.8 to 1.5 eV too narrow, and can close."], "structure": {"cell": {"a": 4.326, "c": 6.856}, "sites": [["Cu", "4a", 0, 0, 0], ["B", "4b", 0, 0, 0.5], ["O", "8d", 0.3695, 0.25, 0.125]], "relaxed_in": "r²SCAN", "starting_structure": "a guess, made by putting other elements into a known structure and scaling its cell"}, "values": {"sites": {"Cu": {"Vzz_1e21_V_per_m2": 5.98, "asymmetry": 0.0, "Vzz_axis": "along c", "isotope": "63Cu", "quadrupole_coupling_size_MHz": 31.8, "highest_NQR_line_MHz": 15.9}, "B": {"Vzz_1e21_V_per_m2": -0.078, "asymmetry": 0.0, "isotope": "11B", "quadrupole_coupling_size_MHz": 0.076, "highest_NQR_line_MHz": 0.038}, "O": {"Vzz_1e21_V_per_m2": 9.09, "asymmetry": 0.63, "isotope": "17O", "quadrupole_coupling_size_MHz": 5.63, "highest_NQR_line_MHz": 1.58}}}, "ground_state": {"method": "r²SCAN", "program": "dft", "energy_above_hull_meV_per_atom": 232, "magnetic_order": "none"}, "notes_on_the_results": {"notes": ["By Löwdin's projections, Cu's d orbitals hold 9.88 electrons, and dxy + dx²−y² − (dxz + dyz)/2 − dz² is +0.01, with z along the axis of Vzz. These counts move charge from anions to cations, so they compare only between sites with like neighbours, and to about 0.03 electron. A positive imbalance makes Vzz more positive, but uneven p orbitals, which aren't counted, often outweigh it."]}, "run_times": {"this_property": ["r²SCAN single point with electric field gradients (8 atoms, 600 k-points): 9 s on 4 vCPUs (Intel Xeon).", "r²SCAN single point (8 atoms, 600 k-points): 11 s on 4 vCPUs (Intel Xeon).", "Together these used 80 vCPU-seconds."]}}